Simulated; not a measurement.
{"formula": "Rh5Pt3", "space_group": "P4/mmm", "property": "plasma frequency and Fermi velocity", "method": {"name": "r²SCAN", "program": "The DFT code and BoltzTraP2 26.3.1", "known_error": "In our tests on 28 metals, its plasma frequencies missed the measured ones by 13% in the median and were mostly too high, most of all in the magnets Fe and FeSn, at 1.7 and 2.6 times the measured."}, "notes": ["BoltzTraP2 interpolated the bands from 15136 irreducible k-points. The sums over the Fermi surface are at 300 K, without spin–orbit coupling. The plasma frequency is Drude's, unscreened. All electrons are taken to have one mean free path λ, which isn't calculated. Correlations that make electrons heavier are left out.", "These are the figures of the magnetic order that is given, and can change much with that order.", "The remaining notes are on the crystal's structure and ground state.", "The magnetic orders were compared without spin–orbit coupling, which is strong on Rh, and can change which is lowest.", "r²SCAN can give a metal moments that are too large, or that the real one lacks, and can choose the wrong order."], "caution": "The crystal's structure or ground state is in some doubt; see the notes after the results.", "values": {"plasma_frequency_eV": 7.42, "rms_fermi_velocity_1e5_m_per_s": 4.61, "resistivity_times_mean_free_path_1e-16_ohm_m2": 4.47, "lowest_plasma_frequency_eV": 6.75, "highest_plasma_frequency_eV": 7.73, "resistivity_times_mean_free_path_along_best_axis_1e-16_ohm_m2": 4.01, "resistivity_times_mean_free_path_along_worst_axis_1e-16_ohm_m2": 5.81, "spin_polarisation_of_current_percent": -9}, "structure": {"cell": {"a": 2.721, "c": 15.476}, "sites": [["Rh", "1a", 0, 0, 0], ["Rh", "2g", 0, 0, 0.2541], ["Rh", "2h", 0.5, 0.5, 0.372], ["Pt", "1b", 0, 0, 0.5], ["Pt", "2h", 0.5, 0.5, 0.1266]], "relaxed_in": "r²SCAN", "starting_structure": "a calculated one from the Alexandria database"}, "ground_state": {"method": "r²SCAN", "program": "dft", "energy_above_hull_meV_per_atom": 4, "magnetic_order": "ferromagnetic", "kind_of_order_is_decided_in_this_method": false}, "notes_on_the_results": {"notes": ["The plasma frequency is 7.73 eV in the ab plane and 6.75 along c, with a root mean square of 7.42.", "The resistivity times λ is 4.01 × 10⁻¹⁶ Ω m² in the ab plane and 5.81 along c, with a harmonic mean of 4.47.", "The mean plasma frequency is 5.01 eV for the majority spin and 5.47 eV for the minority spin, which add in squares. In these sums the two spins have 0.66 and 0.76 states per eV and atom, with root-mean-square velocities of 4.57 and 4.63 × 10⁵ m/s. With one relaxation time, the current's spin polarisation is 9%, in favour of the minority spin.", "The remaining notes are on the crystal's structure and ground state.", "The magnetic order is undecided, since the lowest states are too close to rank with confidence.", "Spin–orbit coupling takes the ground state's largest spin moment from 0.74 to 0.50 μB."]}, "run_times": {"this_property": ["r²SCAN single point with band energies, 69 runs (8 atoms, 784 k-points, spin-polarised): from 18 s (bands at 84 k-points) to 41 s (bands at 459 k-points) on 16 vCPUs (AMD EPYC), summing to 37 min.", "BoltzTraP2, band interpolation and Boltzmann transport, 5 runs (8 atoms): from 23 s (42 bands, 180 irreducible k-points) to 2.2 min (42 bands, 2,844 irreducible k-points) on 4 vCPUs (AMD EPYC), summing to 4.1 min.", "BoltzTraP2, band interpolation and Boltzmann transport, 2 runs (8 atoms, 42 bands): 10 min (7,656 irreducible k-points) and 22 min (15,136 irreducible k-points) on 32 vCPUs.", "Together these used 27 vCPU-hours."]}}